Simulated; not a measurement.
{"formula": "ZnMnO3", "space_group": "R-3", "property": "surface energy and band edges", "of": {"face": "(1 0 -1 7)", "termination": "O, with ZnO at 0.46 Å and Mn at 1.01 Å beneath it as cut"}, "method": {"name": "r²SCAN+U (U = 1.7 eV on Mn) on a slab, with HSE06 for the band edges that are marked so", "program": "dft", "known_error": "Magnets with a gap are untested, and on ten faces of other crystals ionisation energies were on average 0.8 eV too low in r²SCAN and 0.4 eV off in HSE06, and up to 1.7 and 1.1 too low. No slab in those tests had a U."}, "notes": ["The slab was started in the crystal's magnetic order, and no other was tried at the face.", "The band edges are the crystal's own, and leave out the face's states in the gap.", "The moments are sizes, for each element's outermost atoms, however deep those lie. Each is within a sphere whose radius is about 0.4 of its atom's shortest bond, so a change in that bond at the face changes the value by that alone.", "The cut isn't flat, but goes round some atoms.", "The cut breaks 21.9 Zn–O (1.98 to 2.27 Å) and 3.7 Mn–O (1.91 Å) bonds per nm², for the two new faces together.", "With a U, the d or f electrons at a face may have several states, and no other was sought.", "The slab is bare and stoichiometric. A learned potential (PET-OMat) chose its cut and starting positions, from which r²SCAN+U relaxed it, with its middle held. A reconstruction may have been missed.", "The remaining notes are on the crystal's structure and ground state.", "In our tests on oxides, the gap in r²SCAN with a U missed measured ones by 0.5 eV on average, and was about as often too wide as too narrow.", "r²SCAN+U can choose the wrong magnetic order, or give one to a crystal that really has none."], "structure": {"cell": {"a": 4.961, "c": 13.757}, "sites": [["Zn", "6c", 0, 0, 0.1339], ["Mn", "6c", 0, 0, 0.3408], ["O", "18f", 0.0155, 0.3745, 0.9229]], "relaxed_in": "r²SCAN+U (U = 1.7 eV on Mn)", "starting_structure": "a calculated one from the Materials Project", "slab": {"atoms": 90, "thickness_A": 16.1, "surface_cell": {"a": 4.96, "b": 11.3, "gamma": 102.7}}}, "values": {"surface_energy_J_per_m2": 1.04, "ionisation_energy_eV": 7.16, "electron_affinity_eV": 5.1, "ionisation_energy_hse06_eV": 8.02, "electron_affinity_hse06_eV": 4.72, "gap_at_face_eV": 1.21, "filled_surface_states_above_valence_top_eV": 0.44, "empty_surface_states_below_conduction_bottom_eV": 0.41, "tensile_surface_stress_averaged_over_directions_N_per_m": 1.4, "outer_atoms_move_out_from_slab_middle_A": {"O": -0.15}, "moment_within_spheres_of_topmost_atoms_μB": {"Mn": 2.61}, "their_moment_within_spheres_in_the_crystal_μB": {"Mn": 2.65}}, "ground_state": {"method": "r²SCAN+U", "program": "dft", "energy_above_hull_meV_per_atom": 8, "magnetic_order": "ferromagnetic"}, "run_times": {"this_property": ["The learned potential PET-OMat, first guess at the structure, which DFT may not use (10 atoms): 8 s on 4 vCPUs (AMD EPYC).", "The learned potential PET-OMat, screening and relaxations of candidate slabs, 3 runs (at most 96 atoms): from 65 s (1 face) to 3.3 min (14 faces) on 16 vCPUs, summing to 5.5 min.", "r²SCAN+U relaxation in a fixed cell, 6 runs (spin-polarised, cell with vacuum): from 29 s (30 atoms, 16 k-points, 4 steps) to 12 min (90 atoms, 8 k-points, 6 steps) on 16 vCPUs, summing to 31 min.", "r²SCAN+U single point, 8 runs (spin-polarised, cell with vacuum): from 25 s (30 atoms, 25 k-points) to 3.4 min (60 atoms, 15 k-points) on 16 vCPUs, summing to 13 min.", "r²SCAN+U single point, 4 runs (spin-polarised): from 21 s (10 atoms, 135 k-points) to 47 s (10 atoms, 140 k-points) on 4 vCPUs (AMD EPYC), summing to 1.9 min.", "r²SCAN+U single point with band energies, 2 runs (spin-polarised, cell with vacuum): 75 s (50 atoms, 25 k-points, bands at 14 k-points) and 3.8 min (60 atoms, 15 k-points, bands at 29 k-points) on 16 vCPUs.", "r²SCAN+U single point with band energies (10 atoms, 81 k-points, bands at 1 k-point, spin-polarised): 21 s on 4 vCPUs (AMD EPYC).", "r²SCAN+U single point with band energies (90 atoms, 10 k-points, bands at 22 k-points, spin-polarised, cell with vacuum): 3.9 min on 32 vCPUs (AMD EPYC).", "HSE06 single point with band energies (10 atoms, 81 k-points, bands at 3 k-points, spin-polarised): 11 min on 16 vCPUs (Intel Xeon).", "HSE06 single point, 3 runs (spin-polarised, cell with vacuum): from 4.6 min (30 atoms, 9 k-points) to 46 min (60 atoms, 6 k-points) on 16 vCPUs (AMD EPYC), summing to 60 min.", "Together these used 36 vCPU-hours.", "These runs were for 3 cuts of its faces together."]}}